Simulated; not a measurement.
{"formula": "MgNiO2", "space_group": "P4/mmm", "property": "refractive index and optical absorption", "method": {"name": "r²SCAN+U by independent particles, moved to HSE06's gap, without excitons, local fields, phonons or spin–orbit coupling", "program": "dft", "known_error": "We have no test on magnets, and in our tests on 54 other crystals with direct gaps over 1.2 eV, it missed the refractive index measured below the gap by 3% on average."}, "notes": ["In a magnet one shift for all transitions is crude, and those within an ion's own shell, which colour many such crystals, are missing.", "The onsets share the error of HSE06's gap. In our tests on 44 magnetic insulators of 3d metals, HSE06 missed the measured gap, mostly an edge of absorption, by 0.7 eV on average, and was usually too wide.", "The remaining notes are on the crystal's structure and ground state.", "In our tests on oxides of divalent Mn or Ni, the gap in r²SCAN with a U was mostly too narrow, by up to 1.8 eV.", "r²SCAN+U can choose the wrong magnetic order, or give one to a crystal that really has none."], "caution": "Some of these results are doubtful; see the notes after them.", "values": {"refractive_index_at_long_wavelengths": 1.96, "electronic_permittivity": 3.84, "refractive_index_at_589_nm": 2.0, "refractive_index_at_589_nm_by_polarisation": {"across c": 2.0, "along c": 2.01}, "birefringence_at_long_wavelengths": 0.008, "birefringence_at_589_nm": 0.008, "abbe_number": 30, "onset_of_direct_absorption_at_1_per_μm_eV": 5.18, "onset_above_band_gap_eV": 0.45, "onset_of_direct_absorption_at_10_per_μm_eV": 5.22, "direct_absorption_at_589_nm_per_μm": 0, "efficiency_of_an_ideal_solar_cell_0.5_μm_thick_by_direct_absorption_percent": 0.0}, "structure": {"cell": {"a": 2.963, "c": 4.182}, "sites": [["Mg", "1a", 0, 0, 0], ["Ni", "1d", 0.5, 0.5, 0.5], ["O", "1b", 0, 0, 0.5], ["O", "1c", 0.5, 0.5, 0]], "relaxed_in": "r²SCAN+U (U = 2.4 eV on Ni)", "starting_structure": "a calculated one from the Open Quantum Materials Database"}, "ground_state": {"method": "r²SCAN+U", "program": "dft", "energy_above_hull_meV_per_atom": 0, "magnetic_order": "antiferromagnetic"}, "notes_on_the_results": {"notes": ["Every transition is moved up by 1.08 eV, which makes the least direct gap 5.03 eV, as in HSE06. The band gap in HSE06 is 4.73 eV, and without phonons nothing is absorbed between the two.", "The transition across r²SCAN+U's least direct gap is forbidden or nearly so: its Kane energy 2|p|²/m is under 0.01 eV. The first transition at that point whose mean Kane energy is 1 eV or more lies 1.40 eV higher.", "The polarisations' onsets lie close together: their spread, from where one reaches 1 per μm to where all do, is 0.01 eV.", "Up to 12 eV, the mean ε₂, smoothed, has a peak of 7.4 at 5.7 eV.", "The order of its spins splits polarisations that the given structure makes alike, so the spread of the onsets is unsure, and the birefringence may owe something to that order."]}, "run_times": {"this_property": ["HSE06 single point with band energies (8 atoms, 105 k-points, bands at 6 k-points, spin-polarised): 67 s on 16 vCPUs (AMD EPYC).", "r²SCAN+U single point with independent-particle optics, 2 runs (8 atoms, 540 k-points, spin-polarised): 27 s (1 k-point for the optics, 23 empty bands) and 6.4 min (30 empty bands) on 4 vCPUs (AMD EPYC).", "Together these used 45 vCPU-minutes."]}}